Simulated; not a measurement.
{"formula": "RbAgPuBr6", "space_group": "P-31c", "property": "band gap", "method": {"name": "HSE06, without phonons or spin–orbit coupling", "program": "dft", "known_error": "We have no test on such magnets, and in our tests on four magnetic dioxides of actinides HSE06 missed the measured gap by 0.3 eV on average."}, "notes": ["HSE06's band edges were sought on its k-mesh, at points where the ground state's bands lie at or near their edges, and where its own levels pointed to a narrower gap. So a place that symmetry doesn't fix is usually taken from those bands, and is only rough.", "HSE06 with spin–orbit coupling isn't set up here for magnets.", "Spin–orbit coupling, which is left out, splits a partly filled f shell, and may change this gap markedly.", "Coordinates of k are in the reciprocal axes of the conventional cell.", "The remaining notes are on the crystal's structure and ground state.", "A partly filled 5f shell has several states in r²SCAN, and a calculation can end in one that is up to 0.1 eV per atom above the lowest, with another gap and another ranking of the magnetic orders.", "r²SCAN puts the filled 5f levels of plutonium too high and the empty ones too low, so the real gap may be much wider than r²SCAN's, as it was by 1.5 to 2 eV in our tests of three dioxides.", "The ground state's two gaps alone don't show whether spin–orbit coupling has inverted the bands.", "r²SCAN+rVV10 can choose the wrong magnetic order, or give one to a crystal that really has none."], "caution": "The crystal's structure or ground state is in some doubt; see the notes after the results.", "structure": {"cell": {"a": 7.184, "c": 14.875}, "sites": [["Rb", "2b", 0, 0, 0], ["Ag", "2c", "1/3", "2/3", 0.25], ["Pu", "2d", "2/3", "1/3", 0.25], ["Br", "12i", 0.0086, 0.3683, 0.6409]], "relaxed_in": "r²SCAN+rVV10", "starting_structure": "a calculated one from the Alexandria database"}, "values": {"band_gap_eV": 1.41, "gap_type": "indirect", "valence_top_at": "Γ", "conduction_bottom_at": "M", "least_direct_gap_eV": 1.46, "least_direct_gap_at": "near k = (0.33, −0.17, 0.33)", "band_gap_with_spin_orbit_eV": null}, "ground_state": {"method": "r²SCAN+rVV10", "program": "dft", "energy_above_hull_meV_per_atom": 40, "band_gap_eV": 0.41, "band_gap_with_spin_orbit_eV": 0.63, "magnetic_order": "antiferromagnetic", "kind_of_order_is_decided_in_this_method": false}, "notes_on_the_results": {"notes": ["The remaining notes are on the crystal's structure and ground state.", "The ground state's moments on plutonium are the spins alone, without the orbital moments that spin–orbit coupling brings. The real moments on plutonium, and their order, may be quite different, or they may vanish.", "The magnetic order is undecided, since the lowest states are too close to rank with confidence.", "A distortion to a lower symmetry strains the crystal by up to 1.3% and shifts atoms by up to 0.05 Å, which is averaged out in the structure that is given."]}, "run_times": {"this_property": ["HSE06 single point with band energies, 2 runs (18 atoms, 12 k-points, bands at 5 k-points, spin-polarised): 8.5 to 13 min each on 32 vCPUs.", "PBEsol+U single point, 2 runs (18 atoms, 4 k-points, spin-polarised): 28 s to 4.2 min each on 4 vCPUs (Intel Xeon).", "PBEsol+U search for the lowest filling of the orbitals (18 atoms, 4 k-points, spin-polarised, light settings): 2.5 min on 4 vCPUs (Intel Xeon).", "Together these used 12 vCPU-hours."]}}